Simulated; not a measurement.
{"formula": "NaAg3S2", "space_group": "Fd-3m", "property": "relaxed structure and formation energy", "method": {"name": "r²SCAN", "program": "dft", "known_error": "On compounds other than oxides and halides in our tests, it missed measured formation enthalpies by 0.06 eV per atom and volumes by 1.6% on average. Its competing phases and elements may have used one too. Put on one zero, their energies agreed within 0.13 meV per atom in nine of ten, but about one magnetic run in fifty ended in another state."}, "notes": ["A learned potential took the relaxation's first steps, and DFT finished it. No distortion of lower symmetry was looked for, except any that an order of spins or orbitals brings, so the crystal may be unstable against one.", "The hull is built from a list of measured and predicted phases of these elements, in the same method. Most of those were relaxed by a learned potential and then loosely by DFT, which in a few left the potential's cell as it was.", "In our tests the cohesive energies of 22 transition metals missed by 0.4 eV per atom on average, and a compound carries its elements' errors in proportion.", "The formation energy is relative to bcc Na, fcc Ag and orthorhombic S₈.", "r²SCAN puts Cu's and Ag's filled d levels too high, so such a compound's gap is typically 0.6 to 1.1 eV too narrow, and can close."], "caution": "Some of these results are doubtful; see the notes after them.", "structure": {"origin_choice": 2, "cell": {"a": 12.407}, "sites": [["Na", "16c", 0, 0, 0], ["Ag", "48f", 0.4534, 0.125, 0.125], ["S", "32e", 0.2359, 0.2359, 0.2359]], "relaxed_in": "r²SCAN", "before_relaxation": {"source": "a measured one from the Crystallography Open Database", "space_group": "Fd-3m", "origin_choice": 2, "cell": {"a": 12.358}, "sites": [["Na", "16c", 0, 0, 0], ["Ag", "48f", 0.4496, 0.125, 0.125], ["S", "32e", 0.2367, 0.2367, 0.2367]]}}, "values": {"formation_energy_eV_per_atom": -0.458, "energy_above_hull_meV_per_atom": 0, "cohesive_energy_eV_per_atom": 3.06, "band_gap_eV": 1.44, "gap_is_direct": true, "least_direct_gap_eV": 1.44, "density_g_per_cm3": 5.71, "volume_Å3_per_atom": 19.9, "magnetic_order": "none", "dimensions_of_bonding": 3, "is_polar": false, "nearest_neighbours_Å": {"Ag–S": 2.47, "Na–S": 2.94}, "neighbours": {"Na": "6 S at 2.94 Å [NaS₆ octahedron, angles 83 to 97°]", "Ag": "4 S (2 at 2.47 and 2 at 3.33 Å, the nearest two 161° apart), 4 Ag at 3.01 Å and 2 Na at 3.34 Å", "S": "6 Ag (3 at 2.47 and 3 at 3.33 Å) and 3 Na at 2.94 Å"}, "lowest_mixture_of_other_formulas": [{"formula": "NaAg5S3", "space_group": "P-62c", "share_of_atoms": 0.75, "formation_energy_eV_per_atom": -0.357, "structure_is_by_analogy": true}, {"formula": "NaAgS", "space_group": "Fddd", "share_of_atoms": 0.25, "formation_energy_eV_per_atom": -0.748, "structure_is_from": "Alexandria"}], "energy_above_that_mixture_meV_per_atom": -3}, "measured": ["Measured at an unlisted temperature: a = 12.358 Å (Huster et al., Zeitschrift für anorganische und allgemeine Chemie, 1993; COD 1510020). The relaxed volume is 1.2% larger. In the measured cell, the relaxed fractional coordinates put every atom within 0.05 Å of its measured place.", "Measured: volume 19.66 Å³/atom (diffraction)."], "notes_on_the_results": {"notes": ["Through its 6 S, Na shares faces with 6 Ag, edges with 6 Na, and corners with 18 Ag. Through its 4 S, Ag shares faces with 2 Na, edges with 4 Ag, and corners with 6 Na and 12 Ag (Ag–S–Ag 75 to 135°).", "Learned potentials relaxed some other structures of this formula and put them higher, and DFT didn't calculate them, so one may still be lower. The nearest is in space group C2/m, and is estimated to lie about 50 meV per atom higher.", "The relaxed crystal is itself among the listed phases, one from the Materials Project, and the Materials Project or the COD lists a sample in its space group.", "No moments survive from a start with parallel spins.", "The band gap is direct, at Γ."]}, "run_times": {"relaxation_and_ground_state": ["r²SCAN single point, 2 runs (24 atoms): 17 s (3×3×3 k-mesh, spin-polarised) and 20 s (5×5×5 k-mesh) on 4 vCPUs (AMD EPYC).", "r²SCAN relaxation (24 atoms, 3×3×3 k-mesh, 4 steps): 18 s on 4 vCPUs (AMD EPYC).", "r²SCAN single point with band energies (24 atoms, 3×3×3 k-mesh, bands at 22 k-points): 13 s on 16 vCPUs (AMD EPYC).", "r²SCAN single point with band energies (24 atoms, 3×3×3 k-mesh, bands at 2 k-points): 10 s on 4 vCPUs (AMD EPYC).", "Together these used 7.8 vCPU-minutes."]}}